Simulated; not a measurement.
{"formula": "RbNp(PO4)2", "space_group": "C2/m", "property": "electric field gradients and quadrupole couplings", "method": {"name": "r²SCAN+U (U = 1 eV on Np)", "program": "dft", "known_error": "In our tests on 74 crystals, none a known magnet or with a U, 83 quadrupole couplings lay typically 10% from the measured ones, but small ones can be far off, and in four salts with nearly degenerate d orbitals Fe's Mössbauer splittings were mostly 1.6 to 3 times too large."}, "notes": ["The gradients are for atoms at rest. Vzz is the tensor's principal value of largest size. A coupling is the size of eQVzz/h, for the isotope's tabulated quadrupole moment Q (Stone, IAEA, INDC(NDS)-0833, 2021). A site's number counts its element's sites in the structure's order.", "Spin–orbit coupling is left out, which can move the gradients at and beside Np. In our tests it moved some heavy elements' by next to nothing, and Bi's in Bi₂Se₃ by over half.", "The gradients are those of the magnetic state, whose order, uneven filling of the orbitals or slight distortion can give a site a gradient or an asymmetry that the structure's symmetry forbids. Where it makes a site's atoms differ, the largest is given. An NQR line leaves out the hyperfine field of that order, which would split it.", "The remaining notes are on the crystal's structure and ground state.", "The ground state's moments on neptunium are the spins alone, without the orbital moments that spin–orbit coupling brings. The real moments on neptunium, and their order, may be quite different, or they may vanish.", "With spin–orbit coupling a gap in r²SCAN+U is usually too narrow, so it needn't be nearer the real one than the gap without.", "r²SCAN+U can choose the wrong magnetic order, or give one to a crystal that really has none."], "caution": "The crystal's structure or ground state is in some doubt; see the notes after the results.", "values": {"sites": {"Rb": {"Vzz_1e21_V_per_m2": -3.32, "asymmetry": 0.33, "Vzz_axis": "towards a neighbouring O", "isotope": "87Rb", "quadrupole_coupling_size_MHz": 10.7, "highest_NQR_line_MHz": 5.45}, "Np": {"Vzz_1e21_V_per_m2": null}, "P": {"Vzz_1e21_V_per_m2": -5.45, "asymmetry": 0.47}, "O1": {"Vzz_1e21_V_per_m2": 8.8, "asymmetry": 0.18, "isotope": "17O", "quadrupole_coupling_size_MHz": 5.45, "highest_NQR_line_MHz": 1.62}, "O2": {"Vzz_1e21_V_per_m2": 7.1, "asymmetry": 0.1, "isotope": "17O", "quadrupole_coupling_size_MHz": 4.4, "highest_NQR_line_MHz": 1.32}, "O3": {"Vzz_1e21_V_per_m2": 8.55, "asymmetry": 0.08, "isotope": "17O", "quadrupole_coupling_size_MHz": 5.29, "highest_NQR_line_MHz": 1.58}}}, "structure": {"cell": {"a": 8.736, "b": 5.517, "c": 8.51, "beta": 94.64}, "sites": [["Rb", "2a", 0, 0, 0], ["Np", "2c", 0, 0, 0.5], ["P", "4i", 0.3658, 0, 0.7107], ["O", "4i", 0.2333, 0, 0.5717], ["O", "4i", 0.3087, 0, 0.8693], ["O", "8j", 0.0355, 0.2733, 0.3226]], "relaxed_in": "r²SCAN+U (U = 1 eV on Np)", "starting_structure": "a calculated one from the Alexandria database"}, "ground_state": {"method": "r²SCAN+U", "program": "dft", "energy_above_hull_meV_per_atom": 33, "magnetic_order": "ferromagnetic", "kind_of_order_is_decided_in_this_method": false}, "notes_on_the_results": {"notes": ["In 10²¹ V/m², Vzz comes out as +11.5 (asymmetry 0.01) at Np. That isn't given as a value, since the f shell may be partly filled, and this calculation can't be relied on for which of its orbitals are filled.", "The remaining notes are on the crystal's structure and ground state.", "The magnetic order is undecided, since the lowest states are too close to rank with confidence.", "The electrons with a U may settle in several states, and this is the lowest that a search found in this cell."]}, "run_times": {"this_property": ["r²SCAN+U single point with electric field gradients (12 atoms, 196 k-points, spin-polarised): 30 s on 16 vCPUs (Intel Xeon)."]}}